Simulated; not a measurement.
{"formula": "SrBi6O4(PO4)4", "space_group": "P-1", "property": "point defect", "of": {"defect": "N on O's site", "site": ["O", "2i", 0.3226, 0.9057, 0.9011]}, "method": {"name": "HSE06 supercell at one k-point, with the atoms held where r²SCAN left them after a search in PBEsol, and corrected for its size", "program": "VASP 6.6.1, with our DFT code for the band gap and the permittivities, and pydefect 0.10.1 for the correction", "known_error": "Only two deep acceptors' levels were checked, which were 0.06 and 0.13 eV deeper than measured."}, "notes": ["Each charge's spin was chosen at a k-point that splits degenerate levels, and in PBEsol unless another came close there, so a higher one may be the true one. Only the nearest neighbours are listed, so longer bonds may be left out.", "In such a compound of Bi, HSE06's gap may be too wide as well as too narrow, and the levels' depths err with it.", "The remaining notes are on the crystal's structure and ground state.", "With spin–orbit coupling a gap in r²SCAN is usually too narrow, so it needn't be nearer the real one than the gap without."], "caution": "Some of these results are doubtful; see the notes after them.", "values": {"host_band_gap_eV": 4.93, "stable_charges": [3, -1], "further_charges_may_be_stable": true, "transition_levels": [{"charges": "+3/-1", "above_valence_band_eV": 1.65, "below_conduction_band_eV": 3.28}]}, "structure": {"cell": {"a": 6.979, "b": 7.625, "c": 9.215, "alpha": 107.25, "beta": 93.22, "gamma": 112.18}, "sites": [["Sr", "1a", 0, 0, 0], ["Bi", "2i", 0.1941, 0.6954, 0.6731], ["Bi", "2i", 0.3322, 0.1262, 0.5102], ["Bi", "2i", 0.4352, 0.7892, 0.0837], ["P", "2i", 0.0475, 0.2684, 0.7581], ["P", "2i", 0.3456, 0.3982, 0.2576], ["O", "2i", 0.0477, 0.7891, 0.4142], ["O", "2i", 0.1228, 0.8269, 0.1556], ["O", "2i", 0.1288, 0.261, 0.2782], ["O", "2i", 0.1493, 0.5005, 0.8333], ["O", "2i", 0.2123, 0.1779, 0.76], ["O", "2i", 0.3226, 0.9057, 0.9011], ["O", "2i", 0.353, 0.3261, 0.0844], ["O", "2i", 0.3737, 0.6196, 0.314], ["O", "2i", 0.4449, 0.9702, 0.6343], ["O", "2i", 0.4805, 0.6218, 0.6457]], "relaxed_in": "r²SCAN", "starting_structure": "a measured one from the Crystallography Open Database"}, "ground_state": {"method": "r²SCAN", "program": "our DFT code", "energy_above_hull_meV_per_atom": 0, "magnetic_order": "none"}, "notes_on_the_results": {"notes": ["Charges from +3 to −1 were calculated, in a supercell of 93 atoms whose images lie 10.1 Å apart. There, at one mean-value k-point, away from Γ, VASP relaxed 20 defect structures with PBEsol, and then, with r²SCAN, the best at each charge that the defect held. A relaxation stops, often at its first step in the second functional, once it is predicted to gain under 4 meV more in the first or 8 meV in the second, and that gain is counted. One that runs out of steps may have up to 50 meV left. The size correction (after Kumagai and Oba) uses a static permittivity of 17 to 58 by axis. Of three sites it is on the one that is lowest at a charge of −1, by 0.12 and 0.30 eV in PBEsol. Its other charges were started only there, and on another site its levels may differ. Of the ten sites that O has, only three were calculated.", "VASP then ran HSE06 on five of the defect's structures and on the perfect cell, with the atoms held. Those are the states that were stable in r²SCAN or might become so, and the hybrid hasn't tested any other charge. The valence-band top is the perfect cell's highest level, moved by r²SCAN's step from its k-point to the true top, and the gap of 4.9 eV is HSE06's by our DFT code. These values leave out spin–orbit coupling, which narrows the ground state's gap by 0.55 eV.", "As the Fermi level rises through the gap, the defect's charge goes from +3 to −1. (+3/−1) lies 1.65 eV above the valence-band top and 3.28 eV below the conduction-band bottom. It takes more than one electron at once (negative U), and there the charge +2 lies 0.05 eV higher, +1 lies 0.84 eV higher and 0 lies 0.31 eV higher.", "Counting from the valence-band top, the study from r²SCAN's energies, in the same gap, has (+3/−1) at 1.62 eV.", "At a charge of −1, it has 3 Bi at 2.11 to 2.20 Å and 1 Sr at 2.68 Å, where O had 3 Bi at 2.12 to 2.35 Å and 1 Sr at 2.74 Å. At a charge of +3, with two unpaired electrons and 84% of the atoms' spin on one N and one O, it has 1 O at 1.25 Å and 1 Sr at 2.82 Å, where O had 3 Bi at 2.12 to 2.35 Å and 1 Sr at 2.74 Å (of which 3 Bi are now 2.42 to 3.09 Å away), and lies 0.3 Å off the site, and one O atom has moved 1.2 Å towards the defect's site.", "At a charge of +3, HSE06 leaves a force of 0.7 eV/Å, net of any in the perfect cell, on an atom, so that state might gain up to some tenths of an eV by relaxing.", "The remaining notes are on the crystal's structure and ground state.", "Without spin–orbit coupling, a wide gap in r²SCAN of an oxide of Bi is typically within about 10% of the measured edge of absorption."]}, "run_times": {"this_property": ["Our DFT code, r²SCAN single point (31 atoms, 24 k-points): 7 s on 16 vCPUs (AMD EPYC).", "Our DFT code, HSE06 single point with band energies (31 atoms, 18 k-points, bands at 4 k-points): 3.6 min on 16 vCPUs (AMD EPYC).", "Our DFT code, r²SCAN single point with band energies (31 atoms, 60 k-points, bands at 4 k-points): 19 s on 16 vCPUs (AMD EPYC).", "Our DFT code, r²SCAN DFPT Γ-point phonons, permittivity and Born charges with their ground state (31 atoms, 24 k-points, further k-points of its own for the field's response): 2.0 min on 16 vCPUs (AMD EPYC).", "pydefect, finite-size charge corrections, 26 runs: 2 to 3 s each on 4 vCPUs, summing to 59 s.", "Its runs, timed or not, include those on the perfect crystal, and the semilocal search for the defect's structures."]}}